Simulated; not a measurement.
{"material": "monolayer Bi₂Se₃ on W(110)", "family": "contacts to monolayer semiconductors", "design": {"channel": "Bi2Se3", "contact": "W", "face": null}, "system": "monolayer Bi₂Se₃ on W(110)", "channel": "Bi₂Se₃", "contact": "W", "contact_structure": "bcc", "contact_face": "(110)", "method": "One unstrained sheet on a slab of the contact, relaxed in r²SCAN+rVV10 by our DFT code, with 0.1 eV of Gaussian smearing, from a structure that the learned potential PET-MAD had chosen and relaxed. The Fermi level and the electrostatic potential are from r²SCAN+rVV10 single points in our DFT code. The work of separation is from r²SCAN+rVV10 single points on the whole and its two parts, in our DFT code. The free sheet's HSE06 band edges, from our DFT code, with spin–orbit shifts from HSE06 runs with and without the coupling in our DFT code, are placed by the electrostatic potential at the sheet's innermost atoms. The values are the cells' weighted mean. The check against measurements used spin–orbit shifts from r²SCAN+rVV10 in VASP, and wasn't repeated with the shifts that are used here.", "check_against_measurements": {"summary": "Against published spectra of 18 monolayers on clean conductors (such as those of Bruix et al.), hole barriers were 0.20 eV off (root mean square, and 0.64 at worst), and the change from one channel to another 0.13 eV off, while three monolayer transistors' electron barriers (Xing et al. and Liu et al.) were 0.16 to 0.63 eV under the calculated ones. The change from one contact to another is much less sure: in those spectra it was 0.23 eV off, no better than predicting no change (0.20), and in devices, mostly of thicker flakes that were calculated as one sheet, it was 0.34 eV off against 0.42, a gain that rests on one laboratory's series, with only 5 of 14 large calculated changes measured at half their size or more. One more measured contact gave no result, as its relaxation didn't settle. A later comparison, with one spectrum each of MoSSe, WSSe, PtTe₂, phosphorene, arsenene and PbI₂ (such as that of Sakano et al.), was worse: their hole barriers were 0.38 eV off (0.73 for phosphorene), and a change of channel 0.41 eV, against 0.73 for predicting none. Beyond those, only the dichalcogenides of Mo and W, PtSe₂, InSe and GaSe were compared. The other properties, the metallic compounds and most of the other contacts weren't.", "properties": {"electron barrier": {"bar": "missed, with an error of 0.23 eV in a change of contact in spectra, against 0.20 for predicting no change, though it met the bar in devices and, over all the spectra, for a change of channel", "least_change_taken_as_resolved": "0.45 eV"}, "hole barrier": {"bar": "missed, with an error of 0.23 eV in a change of contact in spectra, against 0.20 for predicting no change, though it met the bar in devices and, over all the spectra, for a change of channel", "least_change_taken_as_resolved": "0.45 eV"}}, "failed": {"a barrier's change between two contacts, against spectra": "an error in a change of 0.23 eV, against a bar of 0.40 and 0.20 for predicting no change, though it beat that against devices"}}, "limits": "This is an ideal, clean and static contact to an undoped sheet, unlike a metal that is evaporated straight onto one. The free sheet's edges are moved rigidly, which leaves out the contact's screening of the gap and the mixing of their states. Barriers read from transistors can be far lower. Only pure Fe, Co and Ni have spin, and no charge density wave is looked for, though a contact's free top layer can relax into one. The sheet can shift one thin slab's work function by up to about 0.3 eV.", "caution": "Some of these results are doubtful; see the notes after them.", "definitions": "The electron barrier is the sheet's conduction edge less the Fermi level, and the hole barrier the Fermi level less its valence edge. The spacing is between the two facing planes of atoms. The work of separation parts the two without letting either relax.", "free_sheet": {"structure": "quintuple layer", "lattice_A": [4.129, 4.129], "ionisation_energy_eV": 6.283, "electron_affinity_eV": 5.511}, "values": {"electron_barrier_eV": -0.528, "hole_barrier_eV": 1.3, "work_function_of_slab_underside_eV": 4.999, "vacuum_level_change_on_adding_sheet_eV": 0.107, "rigid_work_of_separation_J_per_m2": 4.842, "spacing_between_outer_planes_A": 1.925}, "cells": [{"contact_thickness": "4 planes", "contact_strains": [0.0078, -0.0125], "area_A2": 147.68, "weight": 0.5, "values": {"electron_barrier_eV": -0.507, "hole_barrier_eV": 1.279, "work_function_of_slab_underside_eV": 5.01, "vacuum_level_change_on_adding_sheet_eV": 0.122, "rigid_work_of_separation_J_per_m2": 4.922, "spacing_between_outer_planes_A": 1.927}, "largest_force_eV_per_A": 0.034, "structure_from_learned_potential": {"cell_A": [[-8.259, 0.0, 0.0], [-2.065, -17.881, 0.0], [0.0, 0.0, 30.966]], "symbols": ["Bi", "Bi", "Se", "Se", "Se", "Bi", "Bi", "Se", "Se", "Se", "Bi", "Bi", "Se", "Se", "Se", "Bi", "Bi", "Se", "Se", "Se", "Bi", "Bi", "Se", "Se", "Se", "Bi", "Bi", "Se", "Se", "Se", "Bi", "Bi", "Se", "Se", "Se", "Bi", "Bi", "Se", "Se", "Se", "Bi", "Bi", "Se", "Se", "Se", "Bi", "Bi", "Se", "Se", "Se", "W", "W", "W", "W", "W", "W", "W", "W", "W", "W", "W", "W", "W", "W", "W", "W", "W", "W", "W", "W", "W", "W", "W", "W", "W", "W", "W", "W", "W", "W", "W", "W", "W", "W", "W", "W", "W", "W", "W", "W", "W", "W", "W", "W", "W", "W", "W", "W", "W", "W", "W", "W", "W", "W", "W", "W", "W", "W", "W", "W", "W", "W", "W", "W", "W", "W", "W", "W", "W", "W", "W", "W", "W", "W", "W", "W", "W", "W", "W", "W", "W", "W", "W", "W"], "positions_A": [[-14.912, -15.074, 21.887], [-12.902, -14.244, 18.057], [-15.02, -12.532, 20.226], [-15.984, -14.889, 15.638], [-12.863, -13.948, 23.642], [-10.773, -15.141, 22.086], [-8.81, -13.627, 18.748], [-10.779, -12.554, 20.217], [-10.539, -13.177, 15.488], [-8.723, -14.058, 23.637], [-12.854, -11.509, 22.354], [-11.59, -9.828, 16.232], [-12.932, -8.995, 20.307], [-13.685, -12.607, 15.506], [-10.874, -10.378, 23.909], [-15.019, -7.944, 22.433], [-12.439, -7.414, 18.094], [-15.127, -5.75, 20.141], [-15.301, -7.235, 15.474], [-13.096, -6.592, 23.966], [-8.761, -11.616, 22.206], [-6.268, -9.648, 18.113], [-9.042, -9.113, 20.681], [-8.152, -10.741, 15.652], [-6.649, -10.36, 23.851], [-10.939, -7.886, 22.558], [-8.476, -7.561, 18.619], [-10.862, -5.629, 20.422], [-10.227, -6.542, 15.511], [-8.85, -6.63, 23.946], [-12.99, -4.297, 22.109], [-10.453, -3.768, 18.442], [-12.918, -2.091, 20.164], [-13.076, -4.773, 15.645], [-10.965, -3.116, 23.653], [-8.864, -4.393, 22.224], [-7.404, -3.827, 18.227], [-8.792, -2.046, 19.821], [-9.042, -2.913, 15.623], [-6.762, -2.957, 23.656], [-10.968, -0.882, 21.929], [-9.693, 1.232, 16.233], [-10.766, 1.562, 20.027], [-11.983, -1.429, 15.503], [-8.769, 0.395, 23.544], [-6.696, -0.823, 21.968], [-4.241, 1.189, 17.845], [-6.64, 1.8, 19.891], [-6.785, -0.452, 15.493], [-4.653, 0.376, 23.447], [-2.985, -15.314, 13.657], [-5.09, -17.017, 13.688], [-1.655, -11.066, 13.766], [-3.844, -12.762, 13.564], [-6.015, -14.488, 13.714], [-8.188, -16.258, 13.63], [-2.572, -8.518, 13.682], [-4.687, -10.207, 13.652], [-6.938, -11.872, 13.644], [-8.976, -13.683, 13.624], [-1.283, -4.322, 13.611], [-3.522, -5.931, 13.663], [-5.538, -7.724, 13.558], [-7.74, -9.301, 13.647], [-0.055, 0.066, 13.585], [-2.077, -1.718, 13.661], [-4.315, -3.344, 13.634], [-6.475, -5.122, 13.694], [-8.666, -6.807, 13.569], [-5.192, -0.854, 13.565], [-7.373, -2.536, 13.686], [-9.685, -15.752, 11.403], [-3.589, -17.455, 11.403], [-8.406, -11.495, 11.403], [-2.31, -13.198, 11.403], [-4.474, -14.901, 11.403], [-6.637, -16.604, 11.403], [-1.032, -8.941, 11.403], [-3.195, -10.644, 11.403], [-5.358, -12.346, 11.403], [-7.522, -14.05, 11.403], [-8.013, -4.683, 11.403], [-1.917, -6.386, 11.403], [-4.08, -8.089, 11.403], [-6.243, -9.792, 11.403], [-6.735, -0.426, 11.403], [-0.639, -2.129, 11.403], [-2.802, -3.832, 11.403], [-4.965, -5.535, 11.403], [-7.128, -7.238, 11.403], [-3.687, -1.277, 11.403], [-5.85, -2.98, 11.403], [-8.161, -16.178, 9.164], [0.0, 0.0, 9.164], [-6.882, -11.921, 9.164], [-9.046, -13.624, 9.164], [-2.95, -15.327, 9.164], [-5.113, -17.03, 9.164], [-7.767, -9.366, 9.164], [-1.672, -11.069, 9.164], [-3.834, -12.772, 9.164], [-5.998, -14.475, 9.164], [-6.489, -5.109, 9.164], [-8.652, -6.812, 9.164], [-2.556, -8.515, 9.164], [-4.719, -10.218, 9.164], [-5.211, -0.852, 9.164], [-7.374, -2.554, 9.164], [-1.278, -4.257, 9.164], [-3.441, -5.96, 9.164], [-5.604, -7.663, 9.164], [-2.163, -1.703, 9.164], [-4.326, -3.406, 9.164], [-6.637, -16.604, 7.0], [-6.735, -0.426, 7.0], [-5.358, -12.346, 7.0], [-7.522, -14.05, 7.0], [-9.685, -15.752, 7.0], [-3.589, -17.455, 7.0], [-6.243, -9.792, 7.0], [-8.406, -11.495, 7.0], [-2.31, -13.198, 7.0], [-4.474, -14.901, 7.0], [-4.965, -5.535, 7.0], [-7.128, -7.238, 7.0], [-1.032, -8.941, 7.0], [-3.195, -10.644, 7.0], [-3.687, -1.277, 7.0], [-5.85, -2.98, 7.0], [-8.013, -4.683, 7.0], [-1.917, -6.386, 7.0], [-4.08, -8.089, 7.0], [-0.639, -2.129, 7.0], [-2.802, -3.832, 7.0]]}, "structure_after_dft": {"cell_A": [[-8.259, 0.0, 0.0], [-2.065, -17.881, 0.0], [0.0, 0.0, 30.966]], "symbols": ["Bi", "Bi", "Se", "Se", "Se", "Bi", "Bi", "Se", "Se", "Se", "Bi", "Bi", "Se", "Se", "Se", "Bi", "Bi", "Se", "Se", "Se", "Bi", "Bi", "Se", "Se", "Se", "Bi", "Bi", "Se", "Se", "Se", "Bi", "Bi", "Se", "Se", "Se", "Bi", "Bi", "Se", "Se", "Se", "Bi", "Bi", "Se", "Se", "Se", "Bi", "Bi", "Se", "Se", "Se", "W", "W", "W", "W", "W", "W", "W", "W", "W", "W", "W", "W", "W", "W", "W", "W", "W", "W", "W", "W", "W", "W", "W", "W", "W", "W", "W", "W", "W", "W", "W", "W", "W", "W", "W", "W", "W", "W", "W", "W", "W", "W", "W", "W", "W", "W", "W", "W", "W", "W", "W", "W", "W", "W", "W", "W", "W", "W", "W", "W", "W", "W", "W", "W", "W", "W", "W", "W", "W", "W", "W", "W", "W", "W", "W", "W", "W", "W", "W", "W", "W", "W", "W", "W"], "positions_A": [[-15.241, -15.162, 21.958], [-13.457, -14.346, 17.954], [-15.368, -12.678, 20.32], [-15.727, -14.236, 15.53], [-13.177, -14.01, 23.631], [-11.05, -15.202, 22.081], [-9.082, -13.791, 18.768], [-11.1, -12.668, 20.135], [-10.696, -13.607, 15.583], [-9.05, -14.154, 23.685], [-13.19, -11.557, 22.33], [-11.1, -9.647, 16.597], [-13.257, -9.128, 20.298], [-13.373, -11.646, 15.618], [-11.232, -10.344, 23.857], [-15.314, -8.018, 22.244], [-13.033, -7.676, 17.894], [-15.259, -5.764, 20.12], [-15.35, -7.463, 15.538], [-13.343, -6.64, 23.739], [-9.134, -11.666, 22.196], [-6.647, -10.024, 18.122], [-9.265, -9.257, 20.613], [-8.264, -10.862, 15.639], [-7.009, -10.409, 23.775], [-11.219, -7.944, 22.351], [-8.934, -8.041, 18.205], [-11.086, -5.778, 20.091], [-10.189, -6.361, 15.576], [-9.147, -6.641, 23.764], [-13.208, -4.435, 21.805], [-10.519, -3.92, 18.188], [-13.189, -2.132, 19.959], [-13.152, -4.848, 15.654], [-11.13, -3.174, 23.459], [-9.082, -4.494, 21.998], [-7.413, -3.846, 18.281], [-9.036, -2.107, 19.649], [-8.893, -2.597, 15.601], [-6.981, -3.177, 23.442], [-11.197, -0.982, 21.838], [-9.957, 1.237, 16.377], [-11.051, 1.654, 19.99], [-12.054, -1.604, 15.571], [-9.059, 0.258, 23.405], [-6.909, -0.969, 21.841], [-4.506, 0.856, 17.941], [-6.963, 1.655, 19.928], [-6.641, 0.187, 15.644], [-4.912, 0.188, 23.4], [-3.015, -15.351, 13.706], [-5.081, -17.048, 13.704], [-1.637, -11.018, 13.68], [-3.86, -12.768, 13.66], [-5.964, -14.547, 13.582], [-8.13, -16.136, 13.683], [-2.6, -8.497, 13.769], [-4.679, -10.171, 13.626], [-6.88, -11.985, 13.775], [-9.123, -13.656, 13.618], [-1.277, -4.285, 13.691], [-3.491, -5.924, 13.686], [-5.579, -7.708, 13.591], [-7.746, -9.336, 13.673], [0.016, 0.03, 13.667], [-2.152, -1.712, 13.667], [-4.347, -3.353, 13.667], [-6.483, -5.115, 13.686], [-8.678, -6.791, 13.624], [-5.25, -0.836, 13.684], [-7.393, -2.613, 13.592], [-9.685, -15.752, 11.447], [-3.589, -17.455, 11.447], [-8.406, -11.495, 11.447], [-2.31, -13.198, 11.447], [-4.474, -14.901, 11.447], [-6.637, -16.604, 11.447], [-1.032, -8.941, 11.447], [-3.195, -10.644, 11.447], [-5.358, -12.346, 11.447], [-7.522, -14.05, 11.447], [-8.013, -4.683, 11.447], [-1.917, -6.386, 11.447], [-4.08, -8.089, 11.447], [-6.243, -9.792, 11.447], [-6.735, -0.426, 11.447], [-0.639, -2.129, 11.447], [-2.802, -3.832, 11.447], [-4.965, -5.535, 11.447], [-7.128, -7.238, 11.447], [-3.687, -1.277, 11.447], [-5.85, -2.98, 11.447], [-8.161, -16.178, 9.204], [0.0, 0.0, 9.204], [-6.882, -11.921, 9.204], [-9.046, -13.624, 9.204], [-2.95, -15.327, 9.204], [-5.113, -17.03, 9.204], [-7.767, -9.366, 9.204], [-1.672, -11.069, 9.204], [-3.834, -12.772, 9.204], [-5.998, -14.475, 9.204], [-6.489, -5.109, 9.204], [-8.652, -6.812, 9.204], [-2.556, -8.515, 9.204], [-4.719, -10.218, 9.204], [-5.211, -0.852, 9.204], [-7.374, -2.554, 9.204], [-1.278, -4.257, 9.204], [-3.441, -5.96, 9.204], [-5.604, -7.663, 9.204], [-2.163, -1.703, 9.204], [-4.326, -3.406, 9.204], [-6.637, -16.604, 7.037], [-6.735, -0.426, 7.037], [-5.358, -12.346, 7.037], [-7.522, -14.05, 7.037], [-9.685, -15.752, 7.037], [-3.589, -17.455, 7.037], [-6.243, -9.792, 7.037], [-8.406, -11.495, 7.037], [-2.31, -13.198, 7.037], [-4.474, -14.901, 7.037], [-4.965, -5.535, 7.037], [-7.128, -7.238, 7.037], [-1.032, -8.941, 7.037], [-3.195, -10.644, 7.037], [-3.687, -1.277, 7.037], [-5.85, -2.98, 7.037], [-8.013, -4.683, 7.037], [-1.917, -6.386, 7.037], [-4.08, -8.089, 7.037], [-0.639, -2.129, 7.037], [-2.802, -3.832, 7.037]]}}, {"contact_thickness": "5 planes", "contact_strains": [0.0078, -0.0125], "area_A2": 147.68, "weight": 0.5, "values": {"electron_barrier_eV": -0.548, "hole_barrier_eV": 1.32, "work_function_of_slab_underside_eV": 4.988, "vacuum_level_change_on_adding_sheet_eV": 0.092, "rigid_work_of_separation_J_per_m2": 4.762, "spacing_between_outer_planes_A": 1.923}, "largest_force_eV_per_A": 0.02, "structure_from_learned_potential": {"cell_A": [[-8.259, 0.0, 0.0], [-2.065, -17.881, 0.0], [0.0, 0.0, 33.133]], "symbols": ["Bi", "Bi", "Se", "Se", "Se", "Bi", "Bi", "Se", "Se", "Se", "Bi", "Bi", "Se", "Se", "Se", "Bi", "Bi", "Se", "Se", "Se", "Bi", "Bi", "Se", "Se", "Se", "Bi", "Bi", "Se", "Se", "Se", "Bi", "Bi", "Se", "Se", "Se", "Bi", "Bi", "Se", "Se", "Se", "Bi", "Bi", "Se", "Se", "Se", "Bi", "Bi", "Se", "Se", "Se", "W", "W", "W", "W", "W", "W", "W", "W", "W", "W", "W", "W", "W", "W", "W", "W", "W", "W", "W", "W", "W", "W", "W", "W", "W", "W", "W", "W", "W", "W", "W", "W", "W", "W", "W", "W", "W", "W", "W", "W", "W", "W", "W", "W", "W", "W", "W", "W", "W", "W", "W", "W", "W", "W", "W", "W", "W", "W", "W", "W", "W", "W", "W", "W", "W", "W", "W", "W", "W", "W", "W", "W", "W", "W", "W", "W", "W", "W", "W", "W", "W", "W", "W", "W", "W", "W", "W", "W", "W", "W", "W", "W", "W", "W", "W", "W", "W", "W", "W", "W", "W", "W", "W", "W", "W"], "positions_A": [[-14.506, -22.242, 24.465], [-14.241, -19.986, 18.355], [-14.587, -19.73, 22.486], [-15.42, -23.321, 17.756], [-12.448, -21.092, 25.955], [-10.364, -22.227, 24.275], [-9.192, -21.273, 20.449], [-10.42, -19.89, 22.422], [-11.049, -20.825, 17.922], [-8.278, -21.254, 25.99], [-12.529, -18.672, 24.535], [-9.238, -17.196, 20.569], [-12.332, -16.281, 22.594], [-11.841, -17.331, 17.742], [-10.443, -17.513, 26.115], [-14.424, -15.038, 24.62], [-12.426, -14.035, 21.075], [-14.472, -12.876, 22.409], [-14.928, -15.622, 18.032], [-12.451, -13.713, 26.133], [-8.327, -18.709, 24.445], [-6.211, -17.797, 20.565], [-8.284, -16.24, 22.947], [-8.764, -18.286, 17.7], [-6.251, -17.552, 26.084], [-10.365, -15.151, 24.6], [-8.474, -14.35, 19.828], [-10.359, -12.864, 22.312], [-10.671, -13.988, 17.96], [-8.25, -13.793, 26.066], [-12.354, -11.646, 24.32], [-11.456, -9.783, 18.421], [-12.326, -9.291, 22.261], [-13.593, -12.316, 17.752], [-10.306, -10.345, 25.832], [-8.287, -11.53, 24.375], [-6.142, -9.825, 20.48], [-8.177, -9.173, 22.255], [-8.434, -11.394, 17.751], [-6.226, -10.296, 25.78], [-10.292, -7.886, 24.225], [-8.401, -6.146, 20.626], [-10.37, -5.534, 22.347], [-10.135, -6.263, 17.756], [-8.269, -6.86, 25.78], [-6.248, -8.02, 24.155], [-4.349, -7.436, 20.2], [-6.224, -5.462, 22.293], [-7.305, -7.996, 17.88], [-4.061, -6.803, 25.803], [-2.947, -15.37, 15.904], [-5.153, -17.003, 15.837], [-1.725, -11.001, 15.835], [-3.76, -12.79, 15.881], [-5.979, -14.431, 15.898], [-8.117, -16.195, 15.934], [-2.576, -8.488, 15.912], [-4.712, -10.208, 15.921], [-6.876, -11.926, 15.822], [-9.057, -13.586, 15.943], [-1.289, -4.321, 15.904], [-3.457, -5.96, 15.829], [-5.6, -7.664, 15.982], [-7.784, -9.431, 15.89], [0.02, 0.044, 15.783], [-2.12, -1.68, 16.053], [-4.343, -3.424, 15.901], [-6.542, -5.05, 15.78], [-8.571, -6.836, 15.896], [-5.117, -0.904, 15.843], [-7.394, -2.528, 15.938], [-9.685, -15.752, 13.655], [-3.589, -17.455, 13.655], [-8.406, -11.495, 13.655], [-2.31, -13.198, 13.655], [-4.474, -14.901, 13.655], [-6.637, -16.604, 13.655], [-1.032, -8.941, 13.655], [-3.195, -10.644, 13.655], [-5.358, -12.346, 13.655], [-7.522, -14.05, 13.655], [-8.013, -4.683, 13.655], [-1.917, -6.386, 13.655], [-4.08, -8.089, 13.655], [-6.243, -9.792, 13.655], [-6.735, -0.426, 13.655], [-0.639, -2.129, 13.655], [-2.802, -3.832, 13.655], [-4.965, -5.535, 13.655], [-7.128, -7.238, 13.655], [-3.687, -1.277, 13.655], [-5.85, -2.98, 13.655], [-8.161, -16.178, 11.406], [0.0, 0.0, 11.406], [-6.882, -11.921, 11.406], [-9.046, -13.624, 11.406], [-2.95, -15.327, 11.406], [-5.113, -17.03, 11.406], [-7.767, -9.366, 11.406], [-1.672, -11.069, 11.406], [-3.834, -12.772, 11.406], [-5.998, -14.475, 11.406], [-6.489, -5.109, 11.406], [-8.652, -6.812, 11.406], [-2.556, -8.515, 11.406], [-4.719, -10.218, 11.406], [-5.211, -0.852, 11.406], [-7.374, -2.554, 11.406], [-1.278, -4.257, 11.406], [-3.441, -5.96, 11.406], [-5.604, -7.663, 11.406], [-2.163, -1.703, 11.406], [-4.326, -3.406, 11.406], [-6.637, -16.604, 9.162], [-6.735, -0.426, 9.162], [-5.358, -12.346, 9.162], [-7.522, -14.05, 9.162], [-9.685, -15.752, 9.162], [-3.589, -17.455, 9.162], [-6.243, -9.792, 9.162], [-8.406, -11.495, 9.162], [-2.31, -13.198, 9.162], [-4.474, -14.901, 9.162], [-4.965, -5.535, 9.162], [-7.128, -7.238, 9.162], [-1.032, -8.941, 9.162], [-3.195, -10.644, 9.162], [-3.687, -1.277, 9.162], [-5.85, -2.98, 9.162], [-8.013, -4.683, 9.162], [-1.917, -6.386, 9.162], [-4.08, -8.089, 9.162], [-0.639, -2.129, 9.162], [-2.802, -3.832, 9.162], [-5.113, -17.03, 7.0], [-5.211, -0.852, 7.0], [-3.834, -12.772, 7.0], [-5.998, -14.475, 7.0], [-8.161, -16.178, 7.0], [0.0, 0.0, 7.0], [-4.719, -10.218, 7.0], [-6.882, -11.921, 7.0], [-9.046, -13.624, 7.0], [-2.95, -15.327, 7.0], [-3.441, -5.96, 7.0], [-5.604, -7.663, 7.0], [-7.767, -9.366, 7.0], [-1.672, -11.069, 7.0], [-2.163, -1.703, 7.0], [-4.326, -3.406, 7.0], [-6.489, -5.109, 7.0], [-8.652, -6.812, 7.0], [-2.556, -8.515, 7.0], [-7.374, -2.554, 7.0], [-1.278, -4.257, 7.0]]}, "structure_after_dft": {"cell_A": [[-8.259, 0.0, 0.0], [-2.065, -17.881, 0.0], [0.0, 0.0, 33.133]], "symbols": ["Bi", "Bi", "Se", "Se", "Se", "Bi", "Bi", "Se", "Se", "Se", "Bi", "Bi", "Se", "Se", "Se", "Bi", "Bi", "Se", "Se", "Se", "Bi", "Bi", "Se", "Se", "Se", "Bi", "Bi", "Se", "Se", "Se", "Bi", "Bi", "Se", "Se", "Se", "Bi", "Bi", "Se", "Se", "Se", "Bi", "Bi", "Se", "Se", "Se", "Bi", "Bi", "Se", "Se", "Se", "W", "W", "W", "W", "W", "W", "W", "W", "W", "W", "W", "W", "W", "W", "W", "W", "W", "W", "W", "W", "W", "W", "W", "W", "W", "W", "W", "W", "W", "W", "W", "W", "W", "W", "W", "W", "W", "W", "W", "W", "W", "W", "W", "W", "W", "W", "W", "W", "W", "W", "W", "W", "W", "W", "W", "W", "W", "W", "W", "W", "W", "W", "W", "W", "W", "W", "W", "W", "W", "W", "W", "W", "W", "W", "W", "W", "W", "W", "W", "W", "W", "W", "W", "W", "W", "W", "W", "W", "W", "W", "W", "W", "W", "W", "W", "W", "W", "W", "W", "W", "W", "W", "W", "W", "W"], "positions_A": [[-14.442, -22.022, 24.474], [-14.246, -19.993, 18.41], [-14.532, -19.629, 22.385], [-15.418, -23.231, 17.784], [-12.344, -20.841, 25.908], [-10.307, -21.994, 24.261], [-8.892, -21.117, 20.524], [-10.348, -19.676, 22.294], [-11.015, -20.79, 17.934], [-8.216, -20.911, 25.909], [-12.452, -18.444, 24.412], [-9.368, -17.03, 20.451], [-12.243, -16.055, 22.428], [-11.784, -17.388, 17.76], [-10.377, -17.284, 25.912], [-14.353, -14.776, 24.485], [-12.384, -13.723, 21.048], [-14.42, -12.59, 22.371], [-14.467, -15.825, 17.935], [-12.36, -13.531, 26.018], [-8.26, -18.451, 24.236], [-6.31, -17.664, 20.519], [-8.196, -15.952, 22.688], [-8.721, -18.21, 17.745], [-6.186, -17.31, 25.914], [-10.278, -14.883, 24.397], [-8.357, -14.463, 18.957], [-10.316, -12.579, 22.299], [-10.962, -13.897, 17.902], [-8.18, -13.593, 25.919], [-12.315, -11.39, 24.263], [-11.398, -9.65, 18.59], [-12.333, -9.033, 22.3], [-13.573, -12.078, 17.794], [-10.271, -10.059, 25.759], [-8.245, -11.219, 24.301], [-5.977, -9.528, 20.271], [-8.147, -8.926, 22.291], [-8.471, -11.339, 17.786], [-6.178, -10.072, 25.778], [-10.207, -7.634, 24.127], [-8.268, -6.002, 20.646], [-10.264, -5.236, 22.272], [-10.111, -6.146, 17.808], [-8.241, -6.57, 25.757], [-6.198, -7.821, 24.147], [-4.147, -7.172, 20.192], [-6.124, -5.269, 22.303], [-7.281, -7.965, 17.895], [-4.025, -6.547, 25.772], [-2.949, -15.39, 15.881], [-5.136, -17.018, 15.86], [-1.699, -11.011, 15.821], [-3.791, -12.776, 15.889], [-5.973, -14.421, 15.849], [-8.11, -16.166, 16.07], [-2.593, -8.508, 15.944], [-4.677, -10.185, 15.946], [-6.858, -11.918, 15.864], [-9.045, -13.628, 16.068], [-1.28, -4.318, 15.916], [-3.453, -5.975, 15.878], [-5.631, -7.672, 15.961], [-7.796, -9.419, 15.893], [0.042, 0.032, 15.814], [-2.17, -1.701, 16.074], [-4.343, -3.432, 15.906], [-6.526, -5.061, 15.79], [-8.626, -6.84, 15.914], [-5.166, -0.926, 15.852], [-7.405, -2.555, 15.937], [-9.685, -15.752, 13.682], [-3.589, -17.455, 13.682], [-8.406, -11.495, 13.682], [-2.31, -13.198, 13.682], [-4.474, -14.901, 13.682], [-6.637, -16.604, 13.682], [-1.032, -8.941, 13.682], [-3.195, -10.644, 13.682], [-5.358, -12.346, 13.682], [-7.522, -14.05, 13.682], [-8.013, -4.683, 13.682], [-1.917, -6.386, 13.682], [-4.08, -8.089, 13.682], [-6.243, -9.792, 13.682], [-6.735, -0.426, 13.682], [-0.639, -2.129, 13.682], [-2.802, -3.832, 13.682], [-4.965, -5.535, 13.682], [-7.128, -7.238, 13.682], [-3.687, -1.277, 13.682], [-5.85, -2.98, 13.682], [-8.161, -16.178, 11.448], [0.0, 0.0, 11.448], [-6.882, -11.921, 11.448], [-9.046, -13.624, 11.448], [-2.95, -15.327, 11.448], [-5.113, -17.03, 11.448], [-7.767, -9.366, 11.448], [-1.672, -11.069, 11.448], [-3.834, -12.772, 11.448], [-5.998, -14.475, 11.448], [-6.489, -5.109, 11.448], [-8.652, -6.812, 11.448], [-2.556, -8.515, 11.448], [-4.719, -10.218, 11.448], [-5.211, -0.852, 11.448], [-7.374, -2.554, 11.448], [-1.278, -4.257, 11.448], [-3.441, -5.96, 11.448], [-5.604, -7.663, 11.448], [-2.163, -1.703, 11.448], [-4.326, -3.406, 11.448], [-6.637, -16.604, 9.2], [-6.735, -0.426, 9.2], [-5.358, -12.346, 9.2], [-7.522, -14.05, 9.2], [-9.685, -15.752, 9.2], [-3.589, -17.455, 9.2], [-6.243, -9.792, 9.2], [-8.406, -11.495, 9.2], [-2.31, -13.198, 9.2], [-4.474, -14.901, 9.2], [-4.965, -5.535, 9.2], [-7.128, -7.238, 9.2], [-1.032, -8.941, 9.2], [-3.195, -10.644, 9.2], [-3.687, -1.277, 9.2], [-5.85, -2.98, 9.2], [-8.013, -4.683, 9.2], [-1.917, -6.386, 9.2], [-4.08, -8.089, 9.2], [-0.639, -2.129, 9.2], [-2.802, -3.832, 9.2], [-5.113, -17.03, 7.032], [-5.211, -0.852, 7.032], [-3.834, -12.772, 7.032], [-5.998, -14.475, 7.032], [-8.161, -16.178, 7.032], [0.0, 0.0, 7.032], [-4.719, -10.218, 7.032], [-6.882, -11.921, 7.032], [-9.046, -13.624, 7.032], [-2.95, -15.327, 7.032], [-3.441, -5.96, 7.032], [-5.604, -7.663, 7.032], [-7.767, -9.366, 7.032], [-1.672, -11.069, 7.032], [-2.163, -1.703, 7.032], [-4.326, -3.406, 7.032], [-6.489, -5.109, 7.032], [-8.652, -6.812, 7.032], [-2.556, -8.515, 7.032], [-7.374, -2.554, 7.032], [-1.278, -4.257, 7.032]]}}], "notes_on_the_results": {"notes": ["in the slab's own method the sheet's conduction edge lies at −0.02 eV from the Fermi level, so with 0.1 eV of smearing electrons enter that band and hold the Fermi level there; the electron barrier uses HSE06's edge with its spin–orbit shift, which lies at −0.51 eV from that one", "a negative electron barrier means that there is none, and its size is overstated, by up to 0.51 eV, since in the slab's own method, which has no spin–orbit coupling, that band begins to fill so much later", "a bond in the sheet has changed by over 10%, so the barriers only say where the free sheet's edges would lie"]}, "run_times": ["starting structure from the learned potential PET-MAD, 2 runs (134 to 155 atoms): 140 to 158 s each on 16 vCPUs (AMD EPYC).", "r²SCAN+rVV10 relaxation in our DFT code, 3 runs (134 to 155 atoms): 1,174 to 3,587 s each on 60 vCPUs (AMD EPYC).", "r²SCAN+rVV10 single point in our DFT code, 2 runs (134 to 155 atoms): 248 to 282 s each on 60 vCPUs (AMD EPYC).", "r²SCAN+rVV10 single points on the whole and its two parts in our DFT code, 2 runs (134 to 155 atoms): 296 to 1,160 s each on 60 vCPUs (AMD EPYC, Intel Xeon).", "HSE06 run on the free sheet of Bi₂Se₃ for its spin–orbit shifts, without the coupling, started from r²SCAN, in our DFT code (5 atoms): 58 s on 16 vCPUs (Intel Xeon).", "HSE06 run on the free sheet of Bi₂Se₃ for its spin–orbit shifts, with the coupling, started from r²SCAN, in our DFT code (5 atoms): 725 s on 16 vCPUs (Intel Xeon)."]}